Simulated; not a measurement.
{"property": "cleavage", "host": "TiC", "host_structure": "rock-salt", "plane": "(1 0 0)", "series": ["The cleavage of rock-salt TiC", "The cleavage of rock-salt crystals on (1 0 0)"], "definition": "The work of separation is the energy to part the crystal at a cut, per unit area, and so is the sum of the two new faces' energies. The rigid one moves the two sides apart with no atom relaxed, and the traction is its slope with the opening. The cut is the one with the lowest relaxed work that was found in the plane's own cell, and the lowest work also counts any wider cell that was searched. Griffith's toughness is the stress intensity at which a sharp mode-I crack on this plane releases the lowest work, by anisotropic elasticity in plane strain. It is given as a range over the directions of the crack's front. It leaves out lattice trapping and plastic flow, so a ductile metal's real toughness is far higher. The z axis is the plane's normal, so a slab's upper face is (1 0 0).", "method": "r²SCAN in VASP 6.6.1 (a patched build), on 16 atoms that are 17.3 Å thick, in a cell of 3.06 × 3.06 Å, with about 12.5 Å of vacuum once they're apart. The learned potential PET-MAD ranked 2 cuts of the plane's own cell, and searched the lowest for other forms, in 34 relaxations from shakes and bursts of heat. It searched 2 doubled cells and the 2×2 one likewise, for reconstructions and stepped cuts, in 399 more. r²SCAN then relaxed the starts that are listed, and every value and structure here is DFT's. No atom was added or removed, and a reconstruction of a longer period would be missed. Proposed forms in which a layer peels off were left out, since in a metastable crystal they begin another phase. So were clean faces on which the search's heat or hard shakes had put an atom on another element's site, or sunk one metal below another, which takes diffusion. The slab's middle, with 4 of its atoms, was held as in the crystal. The rest was relaxed on 98 k-points, and the energy is on 242 k-points, with Methfessel–Paxton smearing of 0.2 eV and, where its faces differ, a dipole correction. A relaxation had that only if the slab has a gap and its two vacuum levels differ by over 1 eV. The closed cell has the same points in the plane, and its cut was opened by lengthening its third vector, with fewer points along that as it opens, which can move the curve's tail by up to 3% of the work. All values are from plane waves to 600 eV and the PAW datasets Ti_sv_GW and C_GW_new. Stresses were corrected for the basis's Pulay stress. Moments, parallel on each face, were tried on any d elements among the atoms that lose bonds, and then also on any C or N that loses about three or more. A magnetic state is given if it's over 4 meV lower, so where moments are just setting in, a traction can be too high by a few per cent of the peak. PBEsol, RPBE and r²SCAN+rVV10 repeated the key energies, and the traction at r²SCAN's peak, as single points on its structures, strained to their own lattices, but for r²SCAN+rVV10, which is on r²SCAN's. The other functionals had the starting moments of r²SCAN's magnetic states, and tried no others. Bader's charges are from critic2. Neighbours are listed out to 2.64 Å, or to 1.22 times the nearest one's distance if that is more, and gaps are those on the k-mesh. There is no spin–orbit coupling, zero-point motion or temperature.", "known_errors": "The main method missed its check against published measurements, most of them taken from abstracts or at second hand: Griffith's toughness was off by 64% (1.3 MPa√m) at the median of 12 measured planes of metallic crystals, and too low in 9, as plastic flow adds to the real one, and the order was right in 60% of the pairs whose measurements differ by over 30%. The plane of lowest toughness was one that is seen to cleave most readily in 36 of 47 crystals. In a sample of planes, a finer k-mesh or a thicker slab moved the work by under 1%, but by 3% where a face reconstructs deeply. Single points in a second code, our DFT code, on the same structures gave most works within 2%, and all within about 4%. With dispersion a slab still attracts its images: twice the vacuum raised such functionals' works by up to 0.013 J/m², which is 3% of a layered crystal's. A harder search of the wider cells was then added wherever a wider form competes, except in metallic elements, but such a plane may have a still lower one. The traction is that of the cut of the lowest rigid work, and on the learned potential another cut's peak is over 10% lower in 4% of planes.", "rigid_work_of_separation_J_per_m2": {"r2SCAN": 3.83, "PBEsol": 4.08, "RPBE": 3.13, "r2SCAN+rVV10": 4.42}, "relaxed_work_of_separation_J_per_m2": {"r2SCAN": 3.56, "PBEsol": 3.79, "RPBE": 2.84, "r2SCAN+rVV10": 4.14}, "agreement_on_the_lowest_work": "The methods span 1.3 J/m², or 36% of their mean size.", "peak_traction_GPa": {"r2SCAN": 31.6, "PBEsol": 34.0, "RPBE": 28.0, "r2SCAN+rVV10": 33.2}, "agreement_on_the_traction": "The methods span 6 GPa, or 19% of their mean size.", "opening_at_the_peak_r2SCAN_ang": 0.45, "Griffith_toughness_r2SCAN_MPa_sqrt_m": [1.32, 1.32], "stiffness_along_the_normal_r2SCAN_GPa": 531, "cut": {"bonds_broken_in_the_cell": "2 Ti–C of 2.16 Å", "outermost_atoms": "1 Ti + 1 C on both faces", "gap_between_its_atomic_planes_ang": 2.16, "bonds_broken_per_nm2": 21.4, "rigid_work_per_broken_bond_r2SCAN_eV": 1.12}, "perfect_crystal_r2SCAN": {"space_group": "Fm-3m (225)", "conventional_cell_to_which_the_indices_refer": {"a_ang": 4.327}, "atoms": [{"element": "Ti", "neighbours_ang": "6 C at 2.164", "bader_charge_e": 1.78}, {"element": "C", "neighbours_ang": "6 Ti at 2.164", "bader_charge_e": -1.78}]}, "rigid_opening_r2SCAN": {"columns": ["opening_ang", "energy_J_per_m2", "traction_GPa"], "rows": ["0 | 0.0 | -0.09", "0.15 | 0.177 | 20.9", "0.3 | 0.567 | 29.6", "0.45 | 1.033 | 31.6", "0.6 | 1.499 | 30.0", "0.8 | 2.053 | 25.1", "1.05 | 2.599 | 18.5", "1.4 | 3.112 | 11.0", "1.9 | 3.497 | 4.9", "2.6 | 3.714 | 1.63", "3.6 | 3.804 | 0.28", "apart | 3.83 | –"]}, "starts_on_the_coarser_mesh_r2SCAN": [{"start": "the rigid cut", "work_J_per_m2": 3.56, "ended": "as the one given"}, {"start": "a shake of the best", "work_J_per_m2": 3.56}], "relaxed_slab_r2SCAN": {"work_function_eV": 4.57, "outermost_atoms_of_either_face": [{"element": "C", "depth_ang": 0.0, "moved_outwards_ang": 0.02, "moved_sideways_ang": 0.0, "neighbours_ang": "4 Ti at 2.166, 1 Ti at 2.210", "bader_charge_e": -1.72}, {"element": "Ti", "depth_ang": 0.1, "moved_outwards_ang": -0.08, "moved_sideways_ang": 0.0, "neighbours_ang": "1 C at 2.075, 4 C at 2.166", "bader_charge_e": 1.76}, {"element": "C", "depth_ang": 2.18, "moved_outwards_ang": 0.01, "moved_sideways_ang": 0.0, "neighbours_ang": "1 Ti at 2.075, 4 Ti at 2.164, 1 Ti at 2.182", "bader_charge_e": -1.8}, {"element": "Ti", "depth_ang": 2.21, "moved_outwards_ang": -0.02, "moved_sideways_ang": 0.0, "neighbours_ang": "1 C at 2.132, 4 C at 2.164, 1 C at 2.210", "bader_charge_e": 1.77}], "structure": {"cell_ang": [[3.06, 0.0, 0.0], [0.0, 3.06, 0.0], [0.0, 0.0, 27.6]], "atoms_ang": ["Ti 3.060 3.060 6.330", "C -1.530 1.530 6.226", "Ti 4.590 4.590 8.436", "C 0.000 3.060 8.405", "Ti 6.120 6.120 10.586", "C 1.530 4.590 10.568", "Ti 7.650 7.650 12.741", "C 3.060 6.120 12.741", "Ti 9.180 9.180 14.905", "C 4.590 7.650 14.905", "Ti 10.710 10.710 17.059", "C 6.120 9.180 17.078", "Ti 12.240 12.240 19.210", "C 7.650 10.710 19.241", "Ti 13.770 13.770 21.316", "C 9.180 12.240 21.420"]}}, "run_times": ["r²SCAN relaxation of the crystal, in VASP (2 atoms): 148 s on 16 vCPUs (AMD EPYC).", "a search of cuts and their faces on the learned potential PET-MAD (16 atoms): 92 s on 16 vCPUs (Intel Xeon).", "r²SCAN relaxation of a slab, in VASP (16 atoms): 594 s on 16 vCPUs (AMD EPYC).", "r²SCAN trial of moments, in VASP (16 atoms): 337 s on 16 vCPUs (Intel Xeon).", "r²SCAN relaxation of a slab, from a shake, in VASP (16 atoms): 1,237 s on 16 vCPUs (AMD EPYC).", "r²SCAN single point of the closed cell, in VASP (16 atoms): 488 s on 16 vCPUs (AMD EPYC).", "r²SCAN single point of a slab, in VASP, 2 runs (16 atoms): 765 to 792 s each on 16 vCPUs (AMD EPYC, Intel Xeon).", "r²SCAN single point of a partly opened cut, in VASP, 10 runs (16 atoms): 276 to 663 s each on 16 vCPUs (AMD EPYC, Intel Xeon).", "PBEsol relaxation of the crystal, in VASP (2 atoms): 21 s on 16 vCPUs (AMD EPYC).", "PBEsol single point of the closed cell, in VASP (16 atoms): 197 s on 16 vCPUs (AMD EPYC).", "PBEsol single point of a slab, in VASP, 2 runs (16 atoms): 181 to 221 s each on 16 vCPUs (AMD EPYC).", "PBEsol single point of a partly opened cut, in VASP (16 atoms): 285 s on 16 vCPUs (AMD EPYC).", "RPBE relaxation of the crystal, in VASP (2 atoms): 31 s on 16 vCPUs (AMD EPYC).", "RPBE single point of the closed cell, in VASP (16 atoms): 167 s on 16 vCPUs (AMD EPYC).", "RPBE single point of a slab, in VASP, 2 runs (16 atoms): 185 to 347 s each on 16 vCPUs (Intel Xeon).", "RPBE single point of a partly opened cut, in VASP (16 atoms): 290 s on 16 vCPUs (AMD EPYC).", "r²SCAN+rVV10 single point of the closed cell, in VASP (16 atoms): 303 s on 16 vCPUs (AMD EPYC).", "r²SCAN+rVV10 single point of a slab, in VASP, 2 runs (16 atoms): 373 to 488 s each on 16 vCPUs (AMD EPYC).", "r²SCAN+rVV10 single point of a partly opened cut, in VASP (16 atoms): 469 s on 16 vCPUs (AMD EPYC).", "a search of faces in a wider cell on the learned potential PET-MAD, 3 runs (32 to 64 atoms): 261 to 916 s each on 16 vCPUs (AMD EPYC).", "r²SCAN phonons and stiffness of the unstrained crystal, in VASP (32 atoms): 1,175 s on 32 vCPUs (Intel Xeon)."]}